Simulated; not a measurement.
{"series": "Knocking atoms off bare Ru(10-10), then modified (added O: 16 in the cell, or 17.4 per nm²), along the normal", "what_changes": "the kicked atoms", "about": "These values are gathered from the members' own records, and the series may have further members that aren't given here. A pair of members is compared in the methods that have both. The methods disagree on it if two put it in opposite orders, each by more than any stated margin, and it's otherwise too close to tell if one is within that margin. Signs are counted likewise. A percentage is null where the mean size is within the margin. Agreement between methods doesn't show that they're right.", "quantities": [{"quantity": "the frozen removal energy, in eV", "methods_and_checks": ["In VASP, on few k-points. The energy to take the kicked atoms far away with every atom frozen, theirs and the slab's, as single points on the r²SCAN structure. The slab and the free atoms are each neutral, and each the lowest that a few starting spins led to. The other methods start from r²SCAN's electronic states, and only rVV10 has long-range dispersion. Nothing relaxes, so it's more than a desorption energy. It can't be measured."], "members": [{"member": "O from atom 76, with 2 bonds to Ru", "r²SCAN": 5.95, "r²SCAN+rVV10": 6.07, "PBEsol": 6.73, "RPBE": 5.55}, {"member": "Ru from atom 36, with 11 bonds to O and Ru", "r²SCAN": 10.52, "r²SCAN+rVV10": 10.87, "PBEsol": 11.87, "RPBE": 9.25}, {"member": "RuO from atom 36, with 11 bonds to O and Ru", "note": "Its own record lists doubts.", "r²SCAN": 9.31, "r²SCAN+rVV10": 9.75, "PBEsol": 10.54, "RPBE": 7.81}], "agreement": {"margin": 0.1, "all methods": {"on_each_member's_sign": {"agree": 3, "disagree": 0}, "on_each_pair's_order": {"agree": 3, "disagree": 0}}, "r²SCAN+rVV10 against r²SCAN": {"on_each_member's_sign": {"agree": 3, "disagree": 0}, "on_each_pair's_order": {"agree": 3, "disagree": 0}, "mean_difference": 0.303, "mean_absolute_difference_as_percent_of_the_mean_size": 3.5, "mean_absolute_difference_in_changes_between_members_as_percent_of_their_mean_size": 7.0}, "PBEsol against r²SCAN": {"on_each_member's_sign": {"agree": 3, "disagree": 0}, "on_each_pair's_order": {"agree": 3, "disagree": 0}, "mean_difference": 1.12, "mean_absolute_difference_as_percent_of_the_mean_size": 13.0, "mean_absolute_difference_in_changes_between_members_as_percent_of_their_mean_size": 12.5}, "RPBE against r²SCAN": {"on_each_member's_sign": {"agree": 3, "disagree": 0}, "on_each_pair's_order": {"agree": 3, "disagree": 0}, "mean_difference": -1.06, "mean_absolute_difference_as_percent_of_the_mean_size": 12.3, "mean_absolute_difference_in_changes_between_members_as_percent_of_their_mean_size": 24.1}}}]}